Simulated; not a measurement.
{"formula": "PtSb", "space_group": "P6_3/mmc", "property": "vacancy", "of": {"defect": "Pt vacancy", "charge": 0}, "method": {"name": "r²SCAN supercell, relaxed in a fixed cell", "program": "dft", "known_error": "In 25 pure metals the vacancy's energy was 0.3 eV from the measured one on average and up to 1.1 eV off; no alloy or metallic compound was checked, and of magnetic compounds only two oxides, whose O vacancies were 0.3 and 0.9 eV too high."}, "notes": ["It is in a supercell of 48 atoms that repeats every 10.0 Å.", "In the compound the chemical potential of Pt is at most its element's, and wherever it is lower, the vacancy costs less by as much.", "The values leave out spin–orbit coupling."], "caution": "Some of these results are doubtful; see the notes after them.", "values": {"formation_energy_with_its_atom_put_in_its_element_eV": 0.67, "the_same_with_no_atom_moved_eV": 0.93, "element_as": "fcc Pt (space group Fm-3m)", "change_of_net_moment_muB": 0.0}, "structure": {"cell": {"a": 4.179, "c": 5.528}, "sites": [["Pt", "2a", 0, 0, 0], ["Sb", "2c", "1/3", "2/3", 0.25]], "relaxed_in": "r²SCAN", "starting_structure": "a measured one from the Crystallography Open Database"}, "ground_state": {"method": "r²SCAN", "program": "dft", "energy_above_hull_meV_per_atom": 12, "magnetic_order": "none"}, "notes_on_the_results": {"notes": ["The energy with no atom moved is rough, since it adds the gain by relaxing as found on the relaxation's coarser k-points.", "Relaxing moves the nearest atoms: 2 Pt by 0.13 Å inwards; 6 Sb by 0.01 Å outwards.", "The final run's finer k-points raised the vacancy's energy by 0.10 eV, which is included. A learned potential (PET-OMat) gave DFT its first guess, and found no other low minimum by pushing the atoms around this vacancy."]}, "run_times": {"this_property": ["The learned potential PET-OMat, relaxations of a supercell with a vacancy (47 atoms, 1 defect position): 18 s on 16 vCPUs (Intel Xeon).", "r²SCAN relaxation in a fixed cell, 2 runs (3×3×3 k-mesh): 51 s (47 atoms, 5 steps) and 1.9 min (48 atoms, 4 steps) on 4 vCPUs (Intel Xeon).", "r²SCAN single point, 2 runs (47 atoms): 4 s (3×3×3 k-mesh, spin-polarised) and 5 s (175 k-points) on one H100 GPU.", "r²SCAN single point, 4 runs: from 5 s (4 atoms, 324 k-points) to 74 s (47 atoms, 3×3×3 k-mesh, spin-polarised) on 4 vCPUs, summing to 3.0 min.", "Together these used 28 vCPU-minutes and 9 s of an H100.", "Its runs, timed or not, include those on the perfect crystal, but not any shared ones behind its element's energy."]}}